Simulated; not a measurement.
{"formula": "CrHfSnO6", "space_group": "P-31c", "property": "Mössbauer parameters", "of": {"nucleus": "119Sn"}, "method": {"name": "r²SCAN", "program": "dft", "known_error": "In our tests its isomer shifts missed 27 measured ones by 0.12 mm/s on average, and its splittings were typically a quarter off, and too large for tin(II)."}, "notes": ["The parameters are for atoms at rest. Velocities are for the γ ray of 23.87 keV. They are calculated without the U, on the structure and in the magnetic order that r²SCAN+U gave. The splitting has the sign of eQVzz, for the excited level's tabulated quadrupole moment Q of −132 mb (Stone, IAEA, INDC(NDS)-0833, 2021).", "The hyperfine field rests on the calculated magnetic order, leaves out its orbital and dipolar parts, and isn't given as a value. At Sb in Pd₂MnSb it was 15% too large (Phys. Rev. C 13, OSTI 7362589).", "The isomer shift is against CaSnO₃ or SnO₂, from the density at the nucleus by a straight line that is fitted to the measured shifts of 27 sites. How well it ranks similar crystals hasn't been tested.", "Spin–orbit coupling is left out, which can move the gradients at and beside Hf and Sn. In our tests it moved some heavy elements' by next to nothing, and Bi's in Bi₂Se₃ by over half.", "The gradients are those of the magnetic state, whose order, uneven filling of the orbitals or slight distortion can give a site a gradient or an asymmetry that the structure's symmetry forbids.", "The remaining notes are on the crystal's structure and ground state.", "r²SCAN+U can choose the wrong magnetic order, or give one to a crystal that really has none."], "caution": "The crystal's structure or ground state is in some doubt; see the notes after the results.", "structure": {"cell": {"a": 5.107, "c": 8.88}, "sites": [["Cr", "2c", "1/3", "2/3", 0.25], ["Hf", "2d", "2/3", "1/3", 0.25], ["Sn", "2b", 0, 0, 0], ["O", "12i", 0.0218, 0.3514, 0.1298]], "relaxed_in": "r²SCAN+U (U = 1 eV on Cr)", "starting_structure": "a calculated one from the Alexandria database"}, "values": {"sites": {"Sn": {"isomer_shift_mm_per_s": 0.06, "quadrupole_splitting_mm_per_s": 0.0, "Vzz_1e21_V_per_m2": 0.048, "asymmetry": 0, "Vzz_axis": "along c", "contact_hyperfine_field_T": null}}}, "ground_state": {"method": "r²SCAN+U", "program": "dft", "energy_above_hull_meV_per_atom": 147, "magnetic_order": "ferromagnetic"}, "notes_on_the_results": {"notes": ["At Sn the calculation gives a contact hyperfine field of +22.5 T, counted as positive along the crystal's net spin moment.", "By Löwdin's projections, Sn's valence shell holds 0.83 s and 1.43 p electrons, of which the p orbital along the axis of Vzz holds 0.48 electrons, and the two across it 0.48 each on average. These counts move charge from anions to cations, so they compare only between sites with like neighbours, and to about 0.03 electron. In our tests an imbalance of under 0.2 electron followed the gradient poorly. In a few test crystals an s electron was worth about +3.6 mm/s of shift, and a p electron −0.4.", "The remaining notes are on the crystal's structure and ground state.", "The gap depends on the magnetic order: on the k-points of the final runs in r²SCAN+U, an order with opposed spins at +5.5 meV per Cr has a gap about 0.3 eV wider than the given order's.", "The electrons with a U may settle in several states, and this is the lowest that a search found in this cell.", "In our tests on oxides of tetravalent or pentavalent Cr, so narrow a gap in r²SCAN with a U was typically a quarter of HSE06's. So it may be several times too narrow, though the only one that we could set against measurement was too wide."]}, "run_times": {"this_property": ["r²SCAN single point (18 atoms, 48 k-points, spin-polarised): 25 s on 4 vCPUs (AMD EPYC).", "r²SCAN single point, 2 runs (18 atoms, 320 k-points, spin-polarised): 29 to 32 s each on 16 vCPUs (AMD EPYC).", "r²SCAN single point with electric field gradients (18 atoms, 320 k-points, spin-polarised): 25 s on 16 vCPUs (AMD EPYC).", "Together these used 25 vCPU-minutes."]}}